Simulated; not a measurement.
{"formula": "CrAu6Zn2", "space_group": "P-1", "property": "Mössbauer parameters", "of": {"nucleus": "197Au"}, "method": {"name": "r²SCAN", "program": "dft", "known_error": "Those of linear gold(I) were 11 to 38% too small, and those of square-planar gold(III) up to 1.9 mm/s off, most of all where the measured one is near zero. These runs use the DFT code's usual PAW data, as the ground state did."}, "notes": ["The hyperfine field rests on the calculated magnetic order, leaves out its orbital and dipolar parts, which can be as large, and isn't given as a value. It has hardly been tested at this nucleus, and may be several times off.", "Spin–orbit coupling is left out, which can move the gradients at and beside Au. In our tests it moved some heavy elements' by next to nothing, and Bi's in Bi₂Se₃ by over half.", "The gradients are those of the magnetic state, whose order, uneven filling of the orbitals or slight distortion can give a site a gradient or an asymmetry that the structure's symmetry forbids.", "Where the asymmetry is near 1, the signs and Vzz's axis say little.", "The remaining notes are on the crystal's structure and ground state.", "r²SCAN puts the magnetic metals Cr, Fe and Co too low in energy beside many of their compounds, so one that has been made can seem unstable, most of all where that element is among its competing phases.", "r²SCAN can give a metal moments that are too large, or that the real one lacks, and can choose the wrong order."], "caution": "Some of these results are doubtful; see the notes after them.", "structure": {"cell": {"a": 4.868, "b": 7.72, "c": 8.495, "alpha": 70.98, "beta": 85.31, "gamma": 80.79}, "sites": [["Cr", "2i", 0.2047, 0.3673, 0.1124], ["Au", "2i", 0.0225, 0.1916, 0.4486], ["Au", "2i", 0.1198, 0.5905, 0.3384], ["Au", "2i", 0.241, 0.7467, 0.9935], ["Au", "2i", 0.3032, 0.1424, 0.8921], ["Au", "2i", 0.3411, 0.5292, 0.7708], ["Au", "2i", 0.4386, 0.9303, 0.6721], ["Zn", "2i", 0.1247, 0.9758, 0.2171], ["Zn", "2i", 0.4568, 0.3031, 0.5495]], "relaxed_in": "r²SCAN", "starting_structure": "a calculated one from the Alexandria database"}, "values": {"sites": {"Au1": {"isomer_shift_mm_per_s": null, "quadrupole_splitting_mm_per_s": -1.06, "Vzz_1e21_V_per_m2": -9.85, "asymmetry": 0.34, "Vzz_axis": "at 89° to its shortest bond (to Zn)", "contact_hyperfine_field_T": null}, "Au2": {"isomer_shift_mm_per_s": null, "quadrupole_splitting_mm_per_s": -0.7, "Vzz_1e21_V_per_m2": -6.57, "asymmetry": 0.11, "Vzz_axis": "at 75° to its shortest bond (to Zn)", "contact_hyperfine_field_T": null}, "Au3": {"isomer_shift_mm_per_s": null, "quadrupole_splitting_mm_per_s": -0.54, "Vzz_1e21_V_per_m2": -5.0, "asymmetry": 0.28, "Vzz_axis": "at 66° to its shortest bond (to Cr)", "contact_hyperfine_field_T": null}, "Au4": {"isomer_shift_mm_per_s": null, "quadrupole_splitting_mm_per_s": -1.11, "Vzz_1e21_V_per_m2": -9.54, "asymmetry": 0.79, "Vzz_axis": "at 72° to its shortest bond (to Zn)", "contact_hyperfine_field_T": null}, "Au5": {"isomer_shift_mm_per_s": null, "quadrupole_splitting_mm_per_s": -0.81, "Vzz_1e21_V_per_m2": -7.32, "asymmetry": 0.53, "Vzz_axis": "at 89° to its shortest bond (to Zn)", "contact_hyperfine_field_T": null}, "Au6": {"isomer_shift_mm_per_s": null, "quadrupole_splitting_mm_per_s": -0.89, "Vzz_1e21_V_per_m2": -7.47, "asymmetry": 0.9, "Vzz_axis": "towards a neighbouring Au", "contact_hyperfine_field_T": null}}}, "ground_state": {"method": "r²SCAN", "program": "dft", "energy_above_hull_meV_per_atom": 28, "magnetic_order": "antiferromagnetic"}, "notes_on_the_results": {"notes": ["The parameters are for atoms at rest. Velocities are for the γ ray of 77.3 keV. The splitting has the sign of eQVzz, for the ground level's tabulated quadrupole moment Q of +547 mb (Stone, IAEA, INDC(NDS)-0833, 2021). A site's number counts its element's sites in the structure's order.", "At Au1 the isomer shift comes out as +0.91 mm/s.", "At Au1, a coarser mesh of k-points changes the quadrupole splitting by 0.06 mm/s.", "At Au1 the calculation gives a contact hyperfine field of size 28.7 T.", "At Au2 the isomer shift comes out as +0.86 mm/s.", "At Au2, a coarser mesh of k-points changes the quadrupole splitting by 0.05 mm/s.", "At Au2 the calculation gives a contact hyperfine field of size 7.4 T.", "At Au3 the isomer shift comes out as +1.40 mm/s.", "At Au3, a coarser mesh of k-points changes the quadrupole splitting by 0.05 mm/s.", "At Au3 the calculation gives a contact hyperfine field of size 25.3 T.", "At Au4 the isomer shift comes out as +0.76 mm/s.", "At Au4 the calculation gives a contact hyperfine field of size 18.7 T.", "At Au5 the isomer shift comes out as +1.48 mm/s.", "At Au5, a coarser mesh of k-points changes the quadrupole splitting by 0.05 mm/s.", "At Au5 the calculation gives a contact hyperfine field of size 35.1 T.", "At Au6 the isomer shift comes out as +0.96 mm/s.", "At Au6, a coarser mesh of k-points changes the quadrupole splitting by 0.06 mm/s.", "At Au6 the calculation gives a contact hyperfine field of size 42.9 T.", "By Löwdin's projections in the DFT code, Au1's d orbitals hold 9.77 electrons, and dxy + dx²−y² − (dxz + dyz)/2 − dz² is 0.00, with z along the axis of Vzz; Au4's d orbitals hold 9.78 electrons, and dxy + dx²−y² − (dxz + dyz)/2 − dz² is +0.01, with z along the axis of Vzz; Au6's d orbitals hold 9.77 electrons, and dxy + dx²−y² − (dxz + dyz)/2 − dz² is 0.00, with z along the axis of Vzz. These counts move charge from anions to cations, so they compare only between sites with like neighbours, and to about 0.03 electron. A positive imbalance makes Vzz more positive, but uneven p orbitals, which aren't counted, often outweigh it.", "The isomer shift is against a source in Pt, from the density at the nucleus by a straight line that is fitted to the measured shifts of 12 sites. It misses those by nearly a fifth of their range, so the shift isn't given as a value.", "The remaining notes are on the crystal's structure and ground state.", "The crystal's relaxation began in space group C2/c with 18 atoms in the primitive cell, and didn't keep that symmetry."]}, "run_times": {"this_property": ["r²SCAN single point with electric field gradients (36 atoms, 180 k-points, spin-polarised): 2.1 min on 60 vCPUs (Intel Xeon).", "r²SCAN single point with electric field gradients on a coarser k-mesh as a check (36 atoms, 112 k-points, spin-polarised): 6.4 min on 16 vCPUs (Intel Xeon).", "r²SCAN single point (36 atoms, 175 k-points, spin-polarised): 24 min on 16 vCPUs (Intel Xeon).", "Together these used 10 vCPU-hours."]}}